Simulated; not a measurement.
{"formula": "Nd3Si2S8I", "space_group": "C2/c", "property": "lattice thermal conductivity", "of": {"temperature_K": 300}, "method": {"name": "the phonons' Boltzmann equation with three-phonon, four-phonon and isotope scattering, and wave-like tunnelling between branches, on forces from r²SCAN", "program": "Our DFT code, phono3py 4.13 and FourPhonon 1.3, with our own scripts for the force constants", "known_error": "In our test of r²SCAN near 300 K on 44 crystals that are bonded in three dimensions, it lay typically 13% above single crystals' measured values and 50% above polycrystals', and one in ten was off by a factor of 2."}, "notes": ["The conductivity is a mean over directions, for the perfect lattice as it is at 0 K, whether or not that survives to this temperature.", "The force constants were fitted to the forces in 70 randomly displaced supercells, with Born charges found by perturbation theory in our DFT code with r²SCAN.", "The strongest bonds set the cubic forces' share, which says little of a loosely held atom.", "The carriers' medians are weighted by the heat that each mode carries, and that of the free path needn't be the product of the other two. These medians follow whichever modes still carry the heat, so more scattering can raise them.", "Branches are counted from the lowest at each wavevector.", "The phonons' mesh has 210 wavevectors, and a listed mode's share of the heat is that of all its equivalent wavevectors together. The modes nearest Γ also stand for the longer waves that the mesh misses, so their shares, and those of the lowest frequencies, depend on the mesh.", "Tunnelling between branches is in the conductivity, and is left out of the shares of the heat and of the medians.", "The 4f levels of Nd, which scatter phonons and hold heat in a real crystal, are left out.", "An element's sites are numbered in the order in which the structure lists them.", "Wavevectors q are in the reciprocal axes of the conventional cell.", "Our tests of these vibrations against measurement had no crystal with a partly filled 4f shell in the core.", "The values leave out spin–orbit coupling.", "The remaining notes are on the crystal's structure and ground state.", "Nd is calculated as trivalent, with its 4f electrons held in the core, so their moment and levels are left out. Its PAW file is pslibrary's, regenerated with an added f projector that was set by agreement with VASP.", "The gap in r²SCAN is usually too narrow, but the 4f levels that are left out, above all Pr's and Tb's, can really lie inside a wide gap, and make the real one narrower still.", "The ground state's values with spin–orbit coupling are our DFT code's without it, plus the changes that VASP finds in r²SCAN, since our DFT code can't add it with our PAW files that hold 4f electrons in the core."], "values": {"conductivity_W_per_m_K": 0.98, "conductivity_by_axis_W_per_m_K": {"a": 0.89, "b": 1.0, "c": 1.1}, "principal_conductivities_W_per_m_K": [0.84, 1.0, 1.1], "isotopically_pure_conductivity_W_per_m_K": 0.99, "conductivity_in_100_nm_grains_W_per_m_K": 0.79, "conductivity_by_axis_within_one_100_nm_grain_W_per_m_K": {"a": 0.72, "b": 0.79, "c": 0.89}, "frequency_below_which_heat_is_carried_in_100_nm_grains_cm-1": {"50%": 39, "90%": 159}, "percent_of_heat_by_the_lowest_three_branches_in_100_nm_grains": 53, "lattice_thermal_diffusivity_mm2_per_s": 0.64, "isochoric_heat_capacity_MJ_per_m3_K": 1.52, "heat_carriers": {"median_free_path_nm": 22, "median_speed_km_per_s": 2.2, "median_lifetime_ps": 8.8, "percent_of_heat_capacity_that_carries_half_the_heat": 0.46}, "frequency_below_which_heat_is_carried_cm-1": {"50%": 33, "90%": 122}, "percent_of_heat_by_frequency_cm-1": {"0 to 25": 25, "25 to 50": 45, "50 to 75": 10, "75 to 100": 6, "100 to 125": 3, "125 to 150": 2, "150 to 175": 2, "175 to 200": 1, "200 to 225": 1, "over 225": 4}, "percent_of_heat_by_branch": {"1": 18, "2": 24, "3": 21, "4": 5, "5": 5, "6": 4, "7 to 84": 24}, "modes_that_carry_the_most_heat": [{"branch": 3, "at": "q = (0, 1/7, 0)", "equivalent_wavevectors": 2, "frequency_cm-1": 26, "speed_km_per_s": 4.2, "lifetime_ps": 23, "percent_of_heat": 5.2}, {"branch": 3, "at": "q = (1/3, 0, 0)", "equivalent_wavevectors": 2, "frequency_cm-1": 31, "speed_km_per_s": 4.2, "lifetime_ps": 18, "percent_of_heat": 5.0}, {"branch": 2, "at": "q = (0, 0, 1/5)", "equivalent_wavevectors": 2, "frequency_cm-1": 17, "speed_km_per_s": 2.7, "lifetime_ps": 48, "percent_of_heat": 4.7}, {"branch": 3, "at": "q = (0, 0, 1/5)", "equivalent_wavevectors": 2, "frequency_cm-1": 28, "speed_km_per_s": 3.8, "lifetime_ps": 14, "percent_of_heat": 2.6}, {"branch": 2, "at": "q = (0, 1/7, 0)", "equivalent_wavevectors": 2, "frequency_cm-1": 17, "speed_km_per_s": 2.7, "lifetime_ps": 28, "percent_of_heat": 2.6}, {"branch": 1, "at": "q = (0, 1/7, 0)", "equivalent_wavevectors": 2, "frequency_cm-1": 15, "speed_km_per_s": 2.4, "lifetime_ps": 34, "percent_of_heat": 2.5}, {"branch": 2, "at": "q = (0, 1/7, 1/5)", "equivalent_wavevectors": 4, "frequency_cm-1": 20, "speed_km_per_s": 2.5, "lifetime_ps": 16, "percent_of_heat": 2.3}, {"branch": 3, "at": "q = (0, 1/7, 1/5)", "equivalent_wavevectors": 4, "frequency_cm-1": 38, "speed_km_per_s": 2.9, "lifetime_ps": 12, "percent_of_heat": 2.3}], "heat_capacity_weighted_anharmonic_linewidth_percent_of_frequency": 2.6, "cubic_forces_at_classical_thermal_displacements_percent_of_harmonic": 16, "four_phonon_percent_of_heat_carrying_phonons_scattering": 10, "tunnelling_percent_of_conductivity": 20}, "structure": {"cell": {"a": 15.977, "b": 7.849, "c": 10.867, "beta": 97.9}, "sites": [["Nd", "4e", 0, 0.098, 0.25], ["Nd", "8f", 0.1986, 0.6227, 0.1818], ["Si", "8f", 0.1598, 0.0368, 0.0293], ["S", "8f", 0.0685, 0.1542, 0.5432], ["S", "8f", 0.1452, 0.2448, 0.1471], ["S", "8f", 0.1494, 0.099, 0.8387], ["S", "8f", 0.2184, 0.431, 0.4148], ["I", "4e", 0, 0.5134, 0.25]], "relaxed_in": "r²SCAN", "starting_structure": "a measured one from the Crystallography Open Database"}, "ground_state": {"method": "r²SCAN", "program": "our DFT code", "energy_above_hull_meV_per_atom": 0, "magnetic_order_without_4f_moments": "none"}, "notes_on_the_results": {"notes": ["The direction of the lowest principal value lies 17° from the normal to b and c.", "The conductivity would be 9% higher without four-phonon scattering, and unchanged in the relaxation-time approximation.", "Our own correction for the longest sound waves, which phono3py's mesh samples poorly, gives 15% of the conductivity.", "The grains' walls are taken to scatter every phonon. The conductivity in grains includes 0.20 W/(m K) of tunnelling, which was calculated again with the walls' scattering added to the modes' widths. The values by axis within one grain include tunnelling.", "Tunnelling isn't calculated again for the mean values without four-phonon scattering and with one isotope of each element, but is held at 0.20 W/(m K).", "By the fitted force constants, the lowest optical mode at Γ is 41 cm⁻¹, moving the atoms mostly along c, with 97% of its kinetic energy on I; and the lowest mode of the waves that double the cell, at the zone-boundary point q = (1, 0, 0), is 30 cm⁻¹, moving the atoms mostly along c, with 53% of its kinetic energy on Nd (47% on Nd2) and 37% on S (11% on S1). Under 40 cm⁻¹ the fit can be off by tens of cm⁻¹, and can hide a weak instability. A mode can be low because its atoms are heavy, so these shares needn't show which atom is held most loosely.", "A separate calculation of its harmonic spectrum, by frozen waves, found no imaginary mode at its own wavevectors."]}, "run_times": {"this_property": ["Drawing of randomly displaced supercells: 2 s on 4 vCPUs (Intel Xeon).", "Our DFT code, r²SCAN single point, 72 runs: from 5 s (84 atoms, 2 k-points) to 55 s (140 atoms, 4 k-points) on 16 vCPUs, summing to 21 min.", "Our DFT code, r²SCAN single point, 2 runs (84 atoms, 1 k-point): 14 to 15 s each on 4 vCPUs (AMD EPYC).", "Our DFT code, r²SCAN DFPT permittivity and Born charges with their ground state (28 atoms, 30 k-points, 240-point k-mesh for the field's response in a reduced basis): 19 min on 16 vCPUs (Intel Xeon).", "phono3py and FourPhonon, phonon Boltzmann transport with three-phonon scattering and randomly sampled four-phonon processes, after a fit of force constants to given forces (28 atoms, 210 three-phonon q-points): 8.0 min on 16 vCPUs (AMD EPYC).", "Together these used 13 vCPU-hours."]}}